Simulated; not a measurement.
{"step": "Al(hfac)I* → Al(hfac)* + I*", "abbreviations": {"hfac": "hexafluoroacetylacetonate, C5HO2F6"}, "face": "θ-CuAl₂(101)", "about": "Part of a network of reactions for the thermal atomic layer deposition of CuAl2 on itself. The slab was cut from the crystal at rev-vdW-DF2's lattice (a = 6.044, c = 4.870 Å), and is 6.3 Å thick, with its lowest 42% of atoms held and Al and Cu outermost. In rev-vdW-DF2 its surface energy is 20% above that of the lowest face that was tried, (001), at chemical potentials midway between those of the film's equilibria with its two neighbouring solids. In rev-vdW-DF2's tests of this slab with Cl, CO and an adatom, a finer k-mesh than the energies' moved an energy of adsorption by up to 0.03 eV (2.5%), a wider cell (where the site was the same) by 0.01 eV (1.1%), and more held layers by 0.11 eV (10.4%), where the percentages are of those energies' mean size. By rev-vdW-DF2's static energies this ending would take up more Al even at the film's Al-poor limit, so a lone fragment here binds to a face that would probably be partly covered. The film is taken to be this form of the crystal, though it may grow in another, or be amorphous.", "method": "Plane-wave PAW DFT in our DFT code. rev-vdW-DF2 made the structures and vibrations, from starts that learned potentials proposed, and r²SCAN+rVV10, optB88-vdW and RPBE are single points on those structures. optB88-vdW is close kin to rev-vdW-DF2, so their agreement shows little, and RPBE has no dispersion, so it binds large fragments too weakly. A star marks what is adsorbed. Each fragment is alone in its cell on a clean face, where a film that grows is crowded and rough. Energies are electronic, with no zero-point energy unless they say so. The slab is Al64Cu32, with its lowest 40 atoms held, in a cell of 1.88 nm² by 25 Å, with a dipole correction. Its k-mesh is 2×2 shifted for structures and 2×2 shifted for energies, which are extrapolated from a Gaussian smearing of 0.2 eV. Each energy had a search for lower electronic states. rev-vdW-DF2's also tested for a magnet, and the other methods have spin only where it found one. Wavenumbers are with the slab held still, so by the reduced mass the stretch of a bond to one of its atoms is too low, by up to about half where that atom is much the lighter. Reactants and products are each at their lowest found, and apart, from runs that aren't among those timed here. Atoms count as bonded within 1.22 times the sum of their covalent radii plus 0.1 Å, and hollows of different stacking aren't told apart.", "search": "The learned potential PET-MAD began 18 scans and 40 guesses with the bonds half made, and refined the lowest, which it also tried at 24 other places. Another learned potential climbed from 32 copies of the lowest tops. DFT tried 3 of the lowest paths, and a lower one may exist. Moves between sites and conformers are taken to be faster than the step. One calculator jumped between all these structures, which is the likely cause of any warning on its trajectory's energy.", "known_errors": ["Against 15 barriers of small molecules on Ru, Rh, Ir and NiAl, derived from measurements (three are those of functionals that match molecular beams, one of them RPBE), the mean absolute error was 0.41 eV (46% of the mean size) in rev-vdW-DF2, 0.50 (55%) in r²SCAN+rVV10, 0.35 (39%) in optB88-vdW and 0.16 (18%) in RPBE. On average rev-vdW-DF2 put the 7 from the gas 0.56 eV (77%) too low, the 5 splittings on the surface 0.29 eV (31%) too low and the 3 recombinations 0.28 eV (22%) too high. In rev-vdW-DF2, 29 differences between them of over 0.2 eV (0.87 on average) were 58% off, and 86% had the right sign. So rev-vdW-DF2 missed our pass mark (0.2 eV and 25%, with differences under 50% off and 85% right in sign). RPBE met it. Trends between faces are barely tested. No measured case had a halogen, a precursor or a large ligand, or was on Mo or a silicide.", "In all 26 whole reactions that were checked against tabulated enthalpies (of metal halides, carbonyls and RuO₄), all four methods put the way from the gaseous precursor to the film too far uphill, by a mean 1.6 to 1.9 eV a molecule (47% to 57% of the mean size). Their spread doesn't show this error, and how it's shared among the steps is unknown.", "A random 162 steps were searched again on PET-MAD alone, about three times as hard and from another seed. In rev-vdW-DF2 its top was over 0.1 eV lower (about 14% of a typical barrier) in 24, and that much higher in 11. Only 10 of the lower ones were converged saddles that lead to the products, and those were at most 0.5 eV lower.", "As a test of the program alone, VASP made r²SCAN+rVV10 single points on the same structures for 1099 steps of smaller fragments without spin. Its barriers differed from our DFT code's by a mean 0.004 eV (0.6% of their mean size), and by at most 0.03."], "outcome": "The top is a saddle that was converged on DFT's forces, with a negative curvature along its mode. DFT relaxations from its two sides gave the structures before and after it. Those could stop at 0.05 eV/Å, so either may be a shelf and no true minimum.", "top_above_the_reactants_eV": {"rev-vdW-DF2": 0.31, "r²SCAN+rVV10": 0.22, "optB88-vdW": 0.37, "RPBE": 0.28, "range": "0.15 eV, 51% of their mean size (0.15 eV without RPBE)"}, "reaction_energy_eV": {"rev-vdW-DF2": 0.13, "r²SCAN+rVV10": -0.01, "optB88-vdW": 0.26, "RPBE": 0.05, "range": "0.27 eV, 240% of their mean size (0.27 eV without RPBE)", "signs": "too near zero to tell"}, "rates": {"about": "By transition-state theory, at kT/h over the highest in free energy of the top and the two sides, with no tunnelling, diffusion or count of equivalent paths. Where two fragments meet, a constant is per site, and is to be multiplied by both coverages. The adsorbate's atoms vibrate harmonically on a rigid slab, with imaginary modes and those under 50 cm⁻¹ raised to that, which understates the entropy of what is loosely bound.", "°C": [200, 300, 400], "forward": {"rev-vdW-DF2_zero_point_change_to_the_top_eV": -0.02, "rev-vdW-DF2_prefactor_over_the_top_at_300_°C_per_s": "5.2e+12", "log10_rate_constant_per_s": {"rev-vdW-DF2": [9.5, 10.1, 10.5], "r²SCAN+rVV10": [10.6, 11.0, 11.2], "optB88-vdW": [8.9, 9.6, 10.1], "RPBE": [9.9, 10.4, 10.8], "range": [1.7, 1.4, 1.1], "range_without_RPBE": [1.7, 1.4, 1.1]}}, "backward": {"rev-vdW-DF2_zero_point_change_to_the_top_eV": 0.0, "rev-vdW-DF2_prefactor_over_the_top_at_300_°C_per_s": "2.3e+12", "log10_rate_constant_per_s": {"rev-vdW-DF2": [10.3, 10.7, 10.9], "r²SCAN+rVV10": [10.0, 10.4, 10.7], "optB88-vdW": [11.1, 11.3, 11.5], "RPBE": [9.9, 10.3, 10.6], "range": [1.2, 1.0, 0.9], "range_without_RPBE": [1.1, 0.9, 0.8]}}}, "in_rev-vdW-DF2": {"apart": {"Al(hfac)I*": "Al to 2 Al and 1 Cu; O to 1 Al (×2); C to 1 Al", "Al(hfac)*": "Al to 2 Al and 1 Cu; C to 1 Cu; O to 1 Al", "I*": "I to 1 Al and 1 Cu"}, "along_the_path": {"before": {"eV_against_the_top_on_the_structures_mesh": -0.23, "parting_Al1–I2_Å": 2.67, "bonded": "Al to 2 Al and 1 Cu; I to 1 Al; O to 1 Al; C to 1 Al"}, "top": {"eV_against_the_top_on_the_structures_mesh": 0.0, "parting_Al1–I2_Å": 3.57, "bonded": "Al to 2 Al and 1 Cu; I to 1 Al and 1 Cu; O to 1 Al; C to 1 Al"}, "after": {"eV_against_the_top_on_the_structures_mesh": -0.07, "parting_Al1–I2_Å": 4.45, "bonded": "Al to 2 Al and 1 Cu; I to 1 Al and 1 Cu; O to 1 Al; C to 1 Al"}}, "at_the_top": {"bonds_to_the_slab_Å": {"Al1–Cu(s)": [2.29], "Al1–Al(s)": [2.94, 3.13], "I2–Al(s)": [2.62], "I2–Cu(s)": [3.05], "O3–Al(s)": [1.97], "C4–Al(s)": [2.12]}, "own_bonds_Å": {"Al1–O3": 1.83, "O3–C4": 1.47, "C4–C5": 1.5, "C5–C7": 1.35, "Al1–O8": 1.75, "C7–O8": 1.35, "C7–C9": 1.52, "C9–F10": 1.36, "C9–F11": 1.35, "C9–F12": 1.35, "C4–C13": 1.53, "C13–F14": 1.36, "C13–F15": 1.35, "C13–F16": 1.36}, "bader_charge_e": -1.21, "bader_charges_e": {"Al1": 1.97, "I2": -0.63, "O3": -1.42, "C4": -0.06, "C5": -0.06, "C7": 0.57, "O8": -1.32, "C9": 1.75, "F10": -0.63, "F11": -0.63, "F12": -0.62, "C13": 1.71, "F14": -0.63, "F15": -0.62, "F16": -0.65}, "work_function_eV": {"clean": 4.58, "with_it": 5.01}, "d_band_centre_of_the_bonded_atoms_when_clean_eV": -3.3, "largest_move_of_a_slab_atom_Å": 0.38, "wavenumbers_cm-1": "40i 24 27 31 39 50 59 60 92 104 118 134 154 170 217 231 259 284 297 349 372 387 447 492 502 535 549 603 622 661 678 731 749 788 796 874 916 1008 1056 1072 1086 1104 1121 1168 1245 1331 1603 3093", "structure_Å": "Al1 0.00 0.00 1.72; I2 1.07 -3.36 2.28; O3 -1.71 -0.55 1.39; C4 -2.84 0.31 1.80; C5 -2.39 1.55 2.51; H6 -3.13 2.36 2.56; C7 -1.22 1.73 3.16; O8 -0.19 0.86 3.24; C9 -0.92 3.03 3.89; F10 0.20 3.62 3.37; F11 -1.93 3.93 3.80; F12 -0.68 2.81 5.20; C13 -3.71 -0.49 2.76; F14 -4.79 0.25 3.13; F15 -3.05 -0.85 3.89; F16 -4.19 -1.65 2.22; Al(s) -1.53 -1.36 -0.39; Cu(s) 0.90 0.02 -0.38; Al(s) 0.74 2.47 -0.05; Cu(s) 1.18 -4.99 -0.29; Al(s) 1.08 -2.34 -0.13; Al(s) -3.80 0.88 0.01"}}, "notes": ["Whatever has over nine atoms other than H is in a wider cell than the rest. Each energy is taken against its own cell's clean slab."], "run_times": ["a search for a fragment's poses with the learned potential PET-MAD (112 atoms): 1,507 s on 16 vCPUs (Intel Xeon).", "a search for a step's saddles with the learned potential PET-MAD (112 atoms): 1,505 s on 16 vCPUs (Intel Xeon).", "rev-vdW-DF2 search for a saddle and its ends in our DFT code, with the learned potential PET-MAD choosing the steps (112 atoms): 1,454 s on 16 vCPUs (Intel Xeon).", "rev-vdW-DF2 relaxation of a slab in our DFT code (96 atoms): 142 s on 16 vCPUs (Intel Xeon).", "rev-vdW-DF2 single point on a slab in our DFT code, with a search for lower electronic states, 3 runs (96 to 112 atoms): 40 to 296 s each on 16 vCPUs (Intel Xeon).", "r²SCAN+rVV10 single point on a slab in our DFT code, with a search for lower electronic states, 2 runs (96 to 112 atoms): 136 to 273 s each on 16 vCPUs (Intel Xeon).", "optB88-vdW single point on a slab in our DFT code, with a search for lower electronic states, 2 runs (96 to 112 atoms): 31 to 45 s each on 16 vCPUs (AMD EPYC).", "RPBE single point on a slab in our DFT code, with a search for lower electronic states, 2 runs (96 to 112 atoms): 27 to 53 s each on 16 vCPUs (AMD EPYC, Intel Xeon).", "searches for saddles and their ends with a learned potential, and not DFT (112 atoms): 40 s on one shared H100.", "rev-vdW-DF2 force constants of an adsorbate by finite differences in our DFT code, 3 runs (112 atoms): 647 to 2,128 s each on 16 vCPUs (AMD EPYC, Intel Xeon)."]}